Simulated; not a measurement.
{"formula": "ZrAuIn", "space_group": "F-43m", "property": "spin–orbit splittings at the band edges", "method": {"name": "r²SCAN with spin–orbit coupling", "program": "dft", "known_error": "In our tests on 11 semiconductors with no atom heavier than tellurium, r²SCAN's split-off energies were typically 5% under the measured ones (in Carrier and Wei, arXiv:cond-mat/0403409), while its gaps are usually too narrow, and its spin splittings have had only one test against measurement (Sakano et al., arXiv:1205.3005)."}, "notes": ["The bands, and so the gap, were made self-consistent with spin–orbit coupling, with no atom moved.", "Coordinates of k are in the reciprocal axes of the conventional cell.", "The remaining notes are on the crystal's structure and ground state.", "In an intermetallic compound, boride, carbide or silicide of a transition metal, the gap in r²SCAN can be too wide as well as too narrow.", "With spin–orbit coupling a gap in r²SCAN is usually too narrow, so it needn't be nearer the real one than the gap without."], "values": {"r²SCAN_gap_without_the_coupling_eV": 0.6, "r²SCAN_gap_with_the_coupling_eV": 0.48, "valence_top_at": "Γ", "conduction_bottom_at": "near k = (0.99, 0.01, 0.01)", "valence_split_off_energy_eV": 0.52, "valence_spin_splitting_meV": 0, "conduction_spin_splitting_meV": 15, "conduction_spin_splitting_coefficient_α_eV_Å": 0.4}, "structure": {"cell": {"a": 6.467}, "sites": [["Zr", "4a", 0, 0, 0], ["Au", "4c", 0.25, 0.25, 0.25], ["In", "4b", 0.5, 0.5, 0.5]], "relaxed_in": "r²SCAN", "starting_structure": "a calculated one from the Materials Project"}, "ground_state": {"method": "r²SCAN", "program": "dft", "energy_above_hull_meV_per_atom": 0, "magnetic_order": "none"}, "notes_on_the_results": {"notes": ["Without the coupling, the valence edge at Γ is a threefold level. With it, the edge there is fourfold, counting spins, and a twofold level lies 524 meV lower, which is the split-off energy.", "Without the coupling, the conduction edge isn't a threefold level that lies clear of the other bands, so it gets no split-off energy.", "Spins at the valence edge: the band's two branches lie within 1 meV of each other. At Γ the level is fourfold, or nearly, so no one linear coefficient describes it.", "Spins at the conduction edge: the band's two branches lie 15 meV apart. The edge lies 0.023 Å⁻¹ from X, where time reversal makes them meet, and 2.4 meV lower than the band there. Near X they part by 2αk, with a linear coefficient α of 0.40 eV Å across [1 0 0] and next to nothing along it. The spins turn the opposite way to k as k goes round the point, in Dresselhaus's pattern. Their component along any one axis makes up at most 50% of their squared length, with each direction of k weighted by its splitting squared. The points that are equivalent to it, or nearly, have other axes, and over them all the share is 33%. Rashba's pattern makes up 0% of the spins' squared length, with the same weights."]}, "run_times": {"this_property": ["r²SCAN+SOC single point with band energies (3 atoms, 6×6×6 k-mesh, with a search for the band edges over many further k-points): 15 s on 4 vCPUs (AMD EPYC)."]}}